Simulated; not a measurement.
{"formula": "CdGa4Sb4Se", "space_group": "R3m", "property": "surface energy and band edges", "of": {"face": "(0 1 -1 2)", "terminations": ["half a plane of Ga, with Se at 0.40 Å beneath it as cut", "half a plane of Ga, with Sb at 0.37 Å, Ga at 0.74 Å, Sb at 1.11 Å, Ga at 1.48 Å and Sb at 1.85 Å beneath it as cut"]}, "method": {"name": "r²SCAN+rVV10 on a slab", "program": "dft"}, "notes": ["The cut leaves half of one plane on each side, and a face that ends in a whole plane can have very different values.", "The cut breaks 7.8 Ga–Sb (2.63 to 2.65 Å) and 1.3 Cd–Se (2.69 Å) bonds per nm², for the two new faces together.", "The slab's two sides differ, so its energy and stress are their means, and any pair of numbers is in the order of the terminations.", "The slab is bare and stoichiometric. A learned potential (PET-OMat) chose its cut.", "The values leave out spin–orbit coupling.", "The remaining notes are on the crystal's structure and ground state.", "The ground state's two gaps alone don't show whether spin–orbit coupling has inverted the bands.", "With spin–orbit coupling a gap in r²SCAN+rVV10 is usually too narrow, unless the bands are inverted, so it needn't be nearer the real one than the gap without."], "caution": "Some of these results are doubtful; see the notes after them.", "structure": {"cell": {"a": 4.312, "c": 53.007}, "sites": [["Cd", "3a", 0, 0, 0], ["Ga", "3a", 0, 0, 0.1981], ["Ga", "3a", 0, 0, 0.3986], ["Ga", "3a", 0, 0, 0.5979], ["Ga", "3a", 0, 0, 0.7982], ["Sb", "3a", 0, 0, 0.1481], ["Sb", "3a", 0, 0, 0.5479], ["Sb", "3a", 0, 0, 0.7481], ["Sb", "3a", 0, 0, 0.9478], ["Se", "3a", 0, 0, 0.3526]], "relaxed_in": "r²SCAN+rVV10", "starting_structure": "a calculated one, made by putting other elements into a structure from the Materials Project or the Crystallography Open Database and relaxing it with the learned potential PET-OMat", "slab": {"atoms": 100, "thickness_A": 18.5, "surface_cell": {"a": 8.62, "b": 17.84, "gamma": 90.0}}}, "values": {"mean_surface_energy_J_per_m2": null, "ionisation_energy_eV": null, "electron_affinity_eV": null}, "ground_state": {"method": "r²SCAN+rVV10", "program": "dft", "energy_above_hull_meV_per_atom": 7, "magnetic_order": "none"}, "notes_on_the_results": {"notes": ["As cut, the slab seems to have an electric field inside, from a polar cut or from charge that passes between its sides, and it wasn't relaxed. Another termination of this face needn't have one. Such a field tilts a slab's levels, and makes its energy depend on its thickness. So its figures are unreliable, and none is given as a value.", "The remaining notes are on the crystal's structure and ground state.", "In r²SCAN+rVV10, a gap as narrow as this crystal's is often half the real one, or less."], "on_the_method": {"known_error": "None applies, since it gives no value."}}, "run_times": {"this_property": ["The learned potential PET-OMat, first guess at the structure, which DFT may not use (10 atoms): 9 s on 4 vCPUs (AMD EPYC).", "The learned potential PET-OMat, screening and relaxations of candidate slabs, 5 runs (at most 128 atoms): from 18 s (1 face) to 7.5 min (14 faces) on 16 vCPUs, summing to 12 min.", "r²SCAN+rVV10 relaxation in a fixed cell, 4 runs (6 k-points, cell with vacuum): from 47 s (50 atoms, 4 steps) to 2.5 min (80 atoms, 4 steps) on 16 vCPUs (AMD EPYC), summing to 6.5 min.", "r²SCAN+rVV10 single point, 9 runs: from 13 s (10 atoms, 98 k-points) to 3.0 min (10 atoms, 676 k-points) on 4 vCPUs, summing to 11 min.", "r²SCAN+rVV10 single point, 25 runs: from 19 s (20 atoms, 49 k-points, cell with vacuum) to 14 min (100 atoms, 28 k-points, cell with vacuum) on 16 vCPUs, summing to 1.7 h.", "r²SCAN+rVV10 single point (160 atoms, 14 k-points, cell with vacuum): 11 min on 32 vCPUs (AMD EPYC).", "r²SCAN+rVV10 single point with band energies, 2 runs (80 atoms, cell with vacuum): 4.6 min (7 k-points, bands at 15 k-points) and 6.6 min (8 k-points, bands at 17 k-points) on 16 vCPUs (AMD EPYC).", "r²SCAN+rVV10 single point with band energies, 2 runs (10 atoms, bands at 1 k-point): 10 s (64 k-points) and 17 s (100 k-points) on 4 vCPUs.", "HSE06 single point with band energies (10 atoms, 64 k-points, bands at 3 k-points): 59 s on 16 vCPUs (AMD EPYC).", "HSE06 single point (50 atoms, 3 k-points, cell with vacuum): 37 min on 16 vCPUs (AMD EPYC).", "HSE06 single point (50 atoms, 4 k-points, cell with vacuum): 50 min on 32 vCPUs (AMD EPYC).", "Together these used 79 vCPU-hours.", "These runs were for 10 cuts of its faces together."]}}